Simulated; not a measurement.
{"formula": "NdPdP", "space_group": "P6_3/mmc", "property": "relaxed structure and formation energy", "method": {"name": "r²SCAN", "program": "our DFT code", "known_error": "On compounds of trivalent lanthanides with 4f in the core in our tests, it missed measured volumes by 1.5% and five formation enthalpies by 0.1 eV per atom on average. Its competing phases and elements may have used any of our builds. Put on one zero, their energies agreed within 0.13 meV per atom in nine of ten, but about one magnetic run in fifty ended in another state."}, "notes": ["A learned potential took the relaxation's first steps, and DFT finished it. No distortion of lower symmetry was looked for, except any that an order of spins or orbitals brings, so the crystal may be unstable against one.", "The hull is built from a list of measured and predicted phases of these elements, in the same method. Most of those were relaxed by a learned potential and then loosely by DFT, which in a few left the potential's cell as it was.", "The states at the Fermi level are averaged over about 0.1 eV.", "The formation energy is relative to double hcp Nd, fcc Pd (ferromagnetic in r²SCAN, unlike the real metal; the moments lower that metal by about 10 meV per Pd atom) and black P (measured enthalpies usually start from red P or else from white P, which lies higher).", "Nd is calculated as trivalent, with its 4f electrons held in the core, so their moment and levels are left out. Its PAW file is pslibrary's, regenerated with an added f projector that was set by agreement with VASP.", "Holding 4f in the core leaves false steps in formation energy from one lanthanide to the next. The energy above the hull mostly cancels these steps. A frozen 4f shell overstates the lanthanides' contraction."], "structure": {"cell": {"a": 4.213, "c": 7.886}, "sites": [["Nd", "2a", 0, 0, 0], ["Pd", "2c", "1/3", "2/3", 0.25], ["P", "2d", "1/3", "2/3", 0.75]], "relaxed_in": "r²SCAN", "before_relaxation": {"source": "a measured one from the Crystallography Open Database", "space_group": "P6_3/mmc", "cell": {"a": 4.206, "c": 7.653}, "sites": [["Nd", "2a", 0, 0, 0], ["Pd", "2c", "1/3", "2/3", 0.25], ["P", "2d", "1/3", "2/3", 0.75]]}}, "values": {"formation_energy_eV_per_atom": -1.387, "energy_above_hull_meV_per_atom": 0, "band_gap_eV": 0.0, "states_at_fermi_level_per_eV_per_atom": 0.3, "unenhanced_sommerfeld_coefficient_mJ_per_K2_per_mol_of_atoms": 0.7, "density_g_per_cm3": 7.72, "volume_Å3_per_atom": 20.2, "magnetic_order_without_4f_moments": "none", "dimensions_of_bonding": 3, "is_polar": false, "nearest_neighbours_Å": {"Pd–P": 2.43, "Nd–Pd": 3.13}, "neighbours": {"Nd": "6 Pd at 3.13 Å and 6 P at 3.13 Å [NdP₆ octahedron, angles 85 to 95°]", "Pd": "3 P at 2.43 Å and 6 Nd at 3.13 Å [PdP₃ trigonal plane]", "P": "3 Pd at 2.43 Å and 6 Nd at 3.13 Å"}, "shortest_distances_of_other_pairs_Å": {"Nd–Nd": 3.94}, "lowest_mixture_of_other_formulas": [{"formula": "NdPd3P", "space_group": "P4/nmm", "share_of_atoms": 0.556, "formation_energy_eV_per_atom": -0.963, "structure_is_by_analogy": true}, {"formula": "NdP", "space_group": "Fm-3m", "share_of_atoms": 0.444, "formation_energy_eV_per_atom": -1.793, "structure_is_from": "the Materials Project"}], "energy_above_that_mixture_meV_per_atom": -56}, "measured": ["Measured at an unlisted temperature: a = 4.206 Å and c = 7.653 Å (Babizhetskyy et al., Zeitschrift für Kristallographie - New Crystal Structures 226, 1, 2011; COD 8103183). The relaxed volume is 3.4% larger.", "Measured: volume 19.54 Å³/atom (293 K, diffraction)."], "notes_on_the_results": {"notes": ["Through its 6 P, Nd shares faces with 2 Nd, edges with 6 Nd and 6 Pd, and corners with 12 Nd (Nd–P–Nd 134°) and 6 Pd. Through its 3 P, Pd shares edges with 6 Nd, and corners with 6 Nd and 6 Pd (Pd–P–Pd 120°).", "The relaxed crystal is itself among the listed phases, one from the Materials Project, and the Materials Project or the COD lists a sample in its space group.", "No lower state came from starting with parallel spins.", "Its electrons could fill whole bands, but these overlap the next by at least 1.53 eV."]}, "run_times": {"relaxation_and_ground_state": ["Our DFT code, r²SCAN single point, 5 runs (6 atoms): from 6 s (405 k-points, light settings) to 10 s (1,008 k-points) on 4 vCPUs (AMD EPYC), summing to 42 s.", "Our DFT code, r²SCAN relaxation (6 atoms, 405 k-points, 4 steps): 10 s on 4 vCPUs (AMD EPYC).", "Our DFT code, r²SCAN relaxation (6 atoms, 1,008 k-points, 4 steps): 9 s on 16 vCPUs (AMD EPYC).", "Our DFT code, r²SCAN single point with band energies (6 atoms, 500 k-points, bands at 168 k-points): 16 s on 4 vCPUs (AMD EPYC).", "Together these used 6.9 vCPU-minutes."]}}